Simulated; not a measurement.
{"formula": "Tl3AcNp2Te6", "space_group": "C2/m", "property": "a calculation that gave no result", "of": {"calculation": "an absorption spectrum", "settings": {"gap": "HSE06", "wavelength": 589, "thickness": 500}}, "method": {"name": "an absorption spectrum, for the crystal as relaxed in r²SCAN+rVV10", "program": "dft"}, "notes": ["The remaining notes are on the crystal's structure and ground state.", "A partly filled 5f shell has several states in r²SCAN, and a calculation can end in one that is up to 0.1 eV per atom above the lowest, with another gap and another ranking of the magnetic orders.", "The ground state's moments on neptunium are the spins alone, without the orbital moments that spin–orbit coupling brings. The real moments on neptunium, and their order, may be quite different, or they may vanish.", "The ground state leaves out spin–orbit coupling, which may narrow its gap.", "With moments on an open 5f shell, the gap in r²SCAN+rVV10 was typically one to two thirds of HSE06's in our tests, both without spin–orbit coupling, which may narrow them.", "r²SCAN+rVV10 can choose the wrong magnetic order, or give one to a crystal that really has none."], "caution": "The crystal's structure or ground state is in some doubt; see the notes after the results.", "structure": {"cell": {"a": 7.987, "b": 13.84, "c": 8.488, "beta": 108.35}, "sites": [["Tl", "2a", 0, 0, 0], ["Tl", "4g", 0, 0.3372, 0], ["Ac", "2d", 0, 0.5, 0.5], ["Np", "4h", 0, 0.1674, 0.5], ["Te", "4i", 0.2265, 0, 0.7218], ["Te", "8j", 0.2487, 0.327, 0.7261]], "relaxed_in": "r²SCAN+rVV10", "starting_structure": "a calculated one from the Alexandria database"}, "ground_state": {"method": "r²SCAN+rVV10", "program": "dft", "energy_above_hull_meV_per_atom": 11, "magnetic_order": "ferromagnetic", "kind_of_order_is_decided_in_this_method": false}, "notes_on_the_results": {"notes": ["The electrons settled in another state when the spectrum was calculated.", "The remaining notes are on the crystal's structure and ground state.", "The magnetic order is undecided, since the lowest states are too close to rank with confidence.", "The gap depends on the order: in r²SCAN+rVV10 and on the same k-points, another state, with opposed spins and no net moment, has a gap that is 0.25 eV wider."]}, "run_times": {"this_calculation": ["r²SCAN+rVV10 single point with independent-particle optics, with its SCF unconverged (12 atoms, 96 k-points, 112 empty bands, spin-polarised): 2.8 min on 16 vCPUs (AMD EPYC).", "r²SCAN+rVV10 single point with independent-particle optics (12 atoms, 96 k-points, 112 empty bands, k·p interpolation between the k-points, spin-polarised): 11 min on 16 vCPUs (AMD EPYC).", "Together these used 3.7 vCPU-hours."]}}